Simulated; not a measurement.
{"series": "Guests put into the same voids of amorphous TiSi, in which only the guest changes", "guest": "Be", "host": "amorphous TiSi", "what": "One extra Be atom, put in turn into each cell's roomiest void and the roomiest that lies 4.5 Å or more from that, and the lowest way that was found out of the place in which it comes to rest. That can be the site of a host atom, which it has pushed away. These are single hops, often uphill or with neighbours moving too, and not a path across the film.", "method": "Plane-wave PAW DFT in our DFT code, in neutral cells at the host's own lattice, with a Gaussian smearing of 0.1 eV and no vibrational terms. r²SCAN relaxed the atoms to about 0.025 eV/Å, and ran climbing-image elastic bands to 0.06, at the one k-point (¼, ¼, ¼) and without the program's default test that a top has only one unstable direction. Its energies are single points with a search for lower electronic states, on a shifted 2×2×2 mesh, with a smooth cutoff centred on 510 eV, and are extrapolated to no smearing. PBEsol and RPBE have the same structures, scaled to the host's volume in that functional, with no relaxation or search of their own, so a very low barrier can come out negative. They start from r²SCAN's state, or for a foreign guest from V to Ni afresh, with a moment on it.", "search": "The learned potential PET-MAD-S 1.6 let the guest fall, up to six times, to any lower state that it found within 2 Å or behind a barrier under 0.3 eV. It then pulled it in up to 16 directions until it rested in a well 2 Å or more away, and relaxed up to six of those paths. r²SCAN ran up to four of the lowest. From r²SCAN's start, another learned potential then made bands to up to 32 points around the guest, and r²SCAN ran up to three of the lowest. Where r²SCAN met a lower start, both searches proposed again from there, for up to six rounds in all. r²SCAN's lowest band from the last start that moves the guest 1.8 Å or more is given, with any that ends in a well preferred.", "definitions": "The solution energy is the cell's with the guest, less the host's and that of an atom of the guest's element. Where the host relaxed to a lower state once the guest was taken out, that state is the reference (host_settled_by_eV). The barrier is the path's top over its start, and the top over the element is the sum of those two. Any settling of the glass along the path counts in its top and end. An element's reference is its crystal, relaxed in each functional: hexagonal close-packed Be. A rate is (kT/h) exp(−barrier/kT), with that prefactor assumed, for a guest that is already at the start. It ignores the hop back, and so is no rate of diffusion. Neighbours lie within 0.45 Å of the sum of the two covalent radii. Charges and volumes are Bader's, and are null where the program warned of unstable basins at or beside the guest, and for Be, whose charges proved erratic. Moments are Hirshfeld's, and in a host that is otherwise no magnet a small one on the cell alone may be an artefact. atoms_near lists those within 3.6 Å of the guest, by their x, y and z from it in Å. band is at the one k-point, and gives each image's distance of the guest from its start in Å, and its energy in eV. Of the other bands, an unfinished one was usually stopped as too high, so its top is no saddle, and one to no well ends under 0.05 eV below its top. band's_warnings are the program's own codes. estimated_change_at_a_relaxed_volume_eV comes from the pressures and the bulk modulus, and isn't included in any value.", "lab_check": "This missed its check. It rests on three loose measurements of Cu's activation energy, with a mark of 25% on average. The last probably includes the energy of solution, and our mean top over the element is 58% under it. We found no value that we could use for amorphous Ta–N, Ta–Si–N, Ti–Si–N, W–N or a carbide. In 32 scored cases in metallic glasses the same barrier was on average 53% off, and too low in all. So these single hops' barriers and rates shouldn't be taken for those of long-range diffusion. No solution energy was checked.", "known_errors": "Sites differ, so in nitrides and carbides a case's mean solution energy has a standard error of about 0.24 eV (34% of its typical size), and its mean barrier one of 0.23 eV (18%). In other hosts those are 0.16 eV (26%) and 0.18 eV (16%). A missed path leaves a barrier too high, and a missed site leaves a solution energy too high and usually its barrier too low. A settling of the glass that no run exposed counts as binding, and leaves a solution energy too low. The later rounds of the search lowered the first round's top by over 0.1 eV in 161 of 791 voids. In 5% of hops the motion across the top is chiefly the host's, so the barrier of the guest's own step may differ. In 15 cases, a search twice as hard from another seed moved 90 solution energies by a mean of 0.24 eV (31% of their mean size): 22 down and 14 up by over 0.1 eV, and at worst by 2.0. It moved 88 barriers by a mean of 0.29 eV (22% of their mean size): 22 down and 24 up by over 0.1 eV, and at worst by 2.5. It moved those 15 cases' mean barriers by a mean of 0.16 eV (12% of their mean size). Going from the one k-point to the mesh moved 1309 barriers of voids and vacancies by a mean of 0.05 eV (5% of their mean size), and a 3×3×3 mesh then moved 16 voids' barriers by a mean of 0.02 eV (1% of their mean size). VASP's r²SCAN, on the same structures, differed from 23 barriers by a mean of 0.005 eV (0.5% of their mean size). The test of a top's order left 13 voids' barriers unchanged, 12 of them in metallic glasses. Three more, in trial cells of nitrides, gave no comparison, as the repeat found a lower start. No larger cell was tried.", "the_host": {"cells": "3 periodic cells with no surface, chosen from four or five for a low energy and no strong Bragg peak, though so small a cell can be partly ordered or demixed. Learned potentials quenched them from the melt (NEP89, under 1 GPa, at about 2, 10 and 30 K/ps). The learned PET-MAD-S 1.6 annealed each briefly and kept whichever of 450 or more local disturbances, swaps of unlike atoms among them, lowered it, and r²SCAN relaxed it to about zero stress. Such a glass can still settle further, and a deposited film can be more porous, less pure or crystalline.", "atoms_in_a_cell": {"Si": 54, "Ti": 54}, "in_r²SCAN_without_spin": {"density_g_cm3": 4.21, "one_cell's_rough_bulk_modulus_GPa": 140, "states_at_the_Fermi_level_per_eV_and_atom": 0.58, "mean_Bader_charges_e": {"Si": -1.16, "Ti": 1.16}}}, "over_the_voids": {"solution_energy_eV": {"count": 6, "mean": {"r²SCAN": -0.02, "PBEsol": 0.02, "RPBE": 0.0}, "r²SCAN's_range": [-0.57, 0.77], "r²SCAN's_standard_error": 0.2, "methods'_agreement_beyond_0.05_eV": {"on_each_member's_sign": {"agree": 5, "disagree": 0, "too_close_to_tell": 1}, "on_each_pair's_order": {"agree": 15, "disagree": 0}}}, "barrier_eV": {"count": 6, "mean": {"r²SCAN": 0.99, "PBEsol": 0.97, "RPBE": 0.92}, "r²SCAN's_range": [0.44, 1.7], "r²SCAN's_standard_error": 0.22, "methods'_agreement_beyond_0.05_eV": {"on_each_member's_sign": {"agree": 6, "disagree": 0}, "on_each_pair's_order": {"agree": 14, "disagree": 0, "too_close_to_tell": 1}}}, "top_over_the_element_eV": {"count": 6, "mean": {"r²SCAN": 0.97, "PBEsol": 0.99, "RPBE": 0.92}, "r²SCAN's_range": [0.69, 1.38], "r²SCAN's_standard_error": 0.11, "methods'_agreement_beyond_0.05_eV": {"on_each_member's_sign": {"agree": 6, "disagree": 0}, "on_each_pair's_order": {"agree": 13, "disagree": 1, "too_close_to_tell": 1}}}}, "voids": [{"cell": 1, "solution_energy_eV": {"r²SCAN": 0.01, "PBEsol": 0.11, "RPBE": 0.0}, "barrier_eV": {"r²SCAN": 0.68, "PBEsol": 0.59, "RPBE": 0.63}, "top_over_the_element_eV": {"r²SCAN": 0.69, "PBEsol": 0.7, "RPBE": 0.63}, "end_over_start_eV": {"r²SCAN": 0.39, "PBEsol": 0.36, "RPBE": 0.38}, "log10_of_the_hop's_rate_per_s": {"100 °C": {"r²SCAN": 3.7, "PBEsol": 5.0, "RPBE": 4.4, "spread": 1.3}, "400 °C": {"r²SCAN": 8.0, "PBEsol": 8.8, "RPBE": 8.5, "spread": 0.8}}, "in_r²SCAN": {"start's_distance_from_the_void_Å": 1.4, "at_the_start": {"neighbours": {"Si": {"count": 3, "shortest_Å": 2.18, "mean_Å": 2.25}, "Ti": {"count": 5, "shortest_Å": 2.55, "mean_Å": 2.71}}, "charge_e": null, "moment_μB": 0.0, "atoms_near": "Si -1.36 0.82 -1.49; Si 1.74 1.31 0.20; Si 0.29 -0.84 -2.22; Ti -0.55 -1.80 1.71; Ti -2.11 0.96 1.19; Si 0.49 -2.57 -0.54; Ti 0.22 0.78 2.58; Ti -0.37 2.74 -0.03; Ti 1.06 1.51 -2.30; Si 2.75 -0.67 0.98; Si -2.96 -1.38 0.54; Ti 2.74 -1.12 -1.60; Ti -1.84 -2.38 -1.76"}, "host_atoms_displaced_over_1_Å_at_the_start": {"Si": 1}, "rise_in_the_cell's_pressure_on_insertion_GPa": 0.99, "estimated_change_at_a_relaxed_volume_eV": {"solution_energy": -0.04, "barrier": 0.01}, "at_the_top": {"neighbours": {"Si": {"count": 4, "shortest_Å": 2.17, "mean_Å": 2.25}, "Ti": {"count": 3, "shortest_Å": 2.37, "mean_Å": 2.46}}, "charge_e": null, "moment_μB": 0.0, "atoms_near": "Si -0.26 1.82 -1.15; Si -1.98 -0.55 0.77; Si 1.21 -0.04 -1.91; Si 1.50 -1.81 -0.26; Ti 0.52 -1.05 2.06; Ti -1.03 1.77 1.40; Ti -0.83 -1.85 -1.51; Si 2.10 1.69 0.32; Ti 1.21 1.54 2.95"}, "moving_most_across_the_top": "Si, 2.7 Å from the guest", "at_the_end": {"neighbours": {"Si": {"count": 4, "shortest_Å": 2.04, "mean_Å": 2.19}, "Ti": {"count": 4, "shortest_Å": 2.38, "mean_Å": 2.65}}, "charge_e": null, "moment_μB": 0.0}, "jump_Å": 2.5, "neighbours_left_behind": 5, "other_atoms_that_moved_over_1_Å": ["Si 1.3"], "band": [[0.0, 0.0], [0.6, 0.4], [1.3, 0.67], [1.6, 0.49], [1.6, 0.47], [1.7, 0.43], [1.7, 0.43], [1.6, 0.47], [1.6, 0.49], [2.1, 0.48], [2.5, 0.35]], "other_bands'_tops_eV": ["0.67", "1.07 (unfinished)", "1.36 (unfinished)", "1.36 (unfinished)", "1.87 (unfinished)"], "moved_with_spin": false, "rise_in_the_cell's_pressure_from_start_to_top_GPa": -0.17}}, {"cell": 1, "solution_energy_eV": {"r²SCAN": 0.29, "PBEsol": 0.23, "RPBE": 0.27}, "barrier_eV": {"r²SCAN": 0.44, "PBEsol": 0.41, "RPBE": 0.41}, "top_over_the_element_eV": {"r²SCAN": 0.73, "PBEsol": 0.64, "RPBE": 0.68}, "end_over_start_eV": {"r²SCAN": -0.04, "PBEsol": 0.03, "RPBE": 0.0}, "log10_of_the_hop's_rate_per_s": {"100 °C": {"r²SCAN": 7.0, "PBEsol": 7.4, "RPBE": 7.3, "spread": 0.4}, "400 °C": {"r²SCAN": 9.9, "PBEsol": 10.1, "RPBE": 10.1, "spread": 0.2}}, "in_r²SCAN": {"start's_distance_from_the_void_Å": 0.6, "at_the_start": {"neighbours": {"Si": {"count": 5, "shortest_Å": 2.18, "mean_Å": 2.31}, "Ti": {"count": 4, "shortest_Å": 2.47, "mean_Å": 2.59}}, "charge_e": null, "moment_μB": 0.0, "atoms_near": "Si 1.58 1.46 -0.38; Si -2.13 0.61 -0.44; Si 0.29 -0.23 -2.25; Si -1.43 -0.83 1.77; Si -0.78 1.99 1.15; Ti 1.14 0.35 2.17; Ti -0.88 -2.26 -0.55; Ti 2.05 -1.25 -0.72; Si 0.77 -2.11 1.59; Ti -0.45 2.29 -1.72"}, "host_atoms_displaced_over_1_Å_at_the_start": {}, "rise_in_the_cell's_pressure_on_insertion_GPa": 0.47, "estimated_change_at_a_relaxed_volume_eV": {"solution_energy": -0.01, "barrier": 0.0}, "at_the_top": {"neighbours": {"Si": {"count": 3, "shortest_Å": 2.17, "mean_Å": 2.22}, "Ti": {"count": 4, "shortest_Å": 2.42, "mean_Å": 2.72}}, "charge_e": null, "moment_μB": 0.0, "atoms_near": "Si -1.42 0.98 -1.31; Si -0.80 -1.30 1.61; Si -0.01 2.24 0.33; Ti 1.89 0.49 1.43; Ti -0.13 -2.16 -1.31; Si 1.45 -2.03 0.85; Si 2.07 1.48 -1.09; Ti -2.59 -1.35 -0.36; Ti -0.55 1.02 2.76; Si 0.95 0.01 -2.89; Ti 2.67 -1.08 -1.33; Ti -2.70 1.88 0.77"}, "moving_most_across_the_top": "the guest", "at_the_end": {"neighbours": {"Si": {"count": 3, "shortest_Å": 2.04, "mean_Å": 2.11}, "Ti": {"count": 5, "shortest_Å": 2.42, "mean_Å": 2.62}}, "charge_e": null, "moment_μB": 0.0}, "jump_Å": 2.13, "neighbours_left_behind": 4, "other_atoms_that_moved_over_1_Å": ["Si 1.1"], "band": [[0.0, 0.0], [0.2, 0.01], [0.5, 0.14], [1.1, 0.39], [1.5, 0.25], [1.9, -0.02], [2.1, -0.09]], "other_bands'_tops_eV": ["0.39", "1.14", "1.07 (unfinished)", "1.15 (unfinished)", "1.37 (unfinished)"], "moved_with_spin": false, "rise_in_the_cell's_pressure_from_start_to_top_GPa": 0.03}}, {"cell": 2, "solution_energy_eV": {"r²SCAN": -0.32, "PBEsol": -0.3, "RPBE": -0.29}, "barrier_eV": {"r²SCAN": 1.7, "PBEsol": 1.76, "RPBE": 1.62}, "top_over_the_element_eV": {"r²SCAN": 1.38, "PBEsol": 1.45, "RPBE": 1.34}, "end_over_start_eV": {"r²SCAN": 1.33, "PBEsol": 1.3, "RPBE": 1.25}, "log10_of_the_hop's_rate_per_s": {"100 °C": {"r²SCAN": -10.1, "PBEsol": -10.8, "RPBE": -9.0, "spread": 1.8}, "400 °C": {"r²SCAN": 0.4, "PBEsol": 0.0, "RPBE": 1.0, "spread": 1.0}}, "in_r²SCAN": {"start's_distance_from_the_void_Å": 0.5, "at_the_start": {"neighbours": {"Si": {"count": 4, "shortest_Å": 2.15, "mean_Å": 2.26}, "Ti": {"count": 4, "shortest_Å": 2.5, "mean_Å": 2.69}}, "charge_e": null, "moment_μB": 0.0, "atoms_near": "Si -1.52 -1.45 0.48; Si 1.86 -0.43 1.14; Si -1.20 1.86 -0.62; Si 1.03 -0.70 -2.01; Ti -1.56 -0.58 -1.86; Ti 0.53 1.97 1.50; Ti -2.34 0.71 1.41; Ti -0.04 -1.38 2.55; Ti 0.39 -2.98 -0.87; Ti 0.85 1.89 -2.39; Si 2.84 -1.73 -0.56; Si 2.31 2.55 -0.50"}, "host_atoms_displaced_over_1_Å_at_the_start": {}, "rise_in_the_cell's_pressure_on_insertion_GPa": 0.5, "estimated_change_at_a_relaxed_volume_eV": {"solution_energy": -0.01, "barrier": -0.02}, "at_the_top": {"neighbours": {"Si": {"count": 4, "shortest_Å": 2.09, "mean_Å": 2.29}, "Ti": {"count": 3, "shortest_Å": 2.3, "mean_Å": 2.3}}, "charge_e": null, "moment_μB": 0.0, "atoms_near": "Si -1.85 0.91 -0.36; Si 1.32 1.76 0.48; Ti -0.07 -1.11 -2.01; Si -0.45 -2.21 0.46; Ti -0.52 1.06 1.98; Ti 1.82 -0.88 1.12; Si 2.16 0.30 -1.20; Si 0.51 1.38 -2.66; Si -0.72 -1.49 2.61; Ti -2.74 -1.08 0.98; Si -2.74 -0.97 -1.79"}, "moving_most_across_the_top": "the guest", "at_the_end": {"neighbours": {"Si": {"count": 3, "shortest_Å": 2.18, "mean_Å": 2.23}, "Ti": {"count": 5, "shortest_Å": 2.4, "mean_Å": 2.55}}, "charge_e": null, "moment_μB": 0.0}, "jump_Å": 3.43, "neighbours_left_behind": 6, "other_atoms_that_moved_over_1_Å": ["Si 1.6"], "band": [[0.0, 0.0], [0.3, 0.25], [1.0, 1.09], [1.9, 1.44], [2.3, 1.73], [2.7, 1.6], [3.0, 1.72], [3.2, 1.62], [3.4, 1.47]], "other_bands'_tops_eV": ["1.73", "2.35", "1.88 (to no well)", "2.09 (unfinished)", "2.39 (unfinished)"], "moved_with_spin": false, "rise_in_the_cell's_pressure_from_start_to_top_GPa": 0.48}}, {"cell": 2, "doubts": ["Some of these results are doubtful; see the notes after them."], "solution_energy_eV": {"r²SCAN": 0.77, "PBEsol": 0.77, "RPBE": 0.74}, "barrier_eV": {"r²SCAN": 0.47, "PBEsol": 0.54, "RPBE": 0.48}, "top_over_the_element_eV": {"r²SCAN": 1.24, "PBEsol": 1.31, "RPBE": 1.22}, "end_over_start_eV": {"r²SCAN": 0.42, "PBEsol": 0.57, "RPBE": 0.46}, "log10_of_the_hop's_rate_per_s": {"100 °C": {"r²SCAN": 6.6, "PBEsol": 5.7, "RPBE": 6.5, "spread": 0.9}, "400 °C": {"r²SCAN": 9.6, "PBEsol": 9.1, "RPBE": 9.6, "spread": 0.5}}, "in_r²SCAN": {"start's_distance_from_the_void_Å": 0.2, "at_the_start": {"neighbours": {"Si": {"count": 4, "shortest_Å": 2.09, "mean_Å": 2.15}, "Ti": {"count": 4, "shortest_Å": 2.34, "mean_Å": 2.48}}, "charge_e": null, "moment_μB": 0.0, "atoms_near": "Si 0.17 1.57 -1.36; Si -0.29 -1.21 -1.73; Si -0.01 -0.04 2.18; Si 1.17 1.59 0.94; Ti -1.83 -1.30 0.67; Ti 1.32 -1.93 0.48; Ti -1.59 1.83 0.72; Si -2.12 0.31 -1.40; Ti 2.16 -0.22 -1.57; Si -0.73 -3.35 -0.64; Si 2.75 2.12 -0.88"}, "host_atoms_displaced_over_1_Å_at_the_start": {}, "rise_in_the_cell's_pressure_on_insertion_GPa": 0.79, "estimated_change_at_a_relaxed_volume_eV": {"solution_energy": -0.02, "barrier": -0.01}, "at_the_top": {"neighbours": {"Si": {"count": 4, "shortest_Å": 2.11, "mean_Å": 2.25}, "Ti": {"count": 3, "shortest_Å": 2.53, "mean_Å": 2.57}}, "charge_e": null, "moment_μB": 0.0, "atoms_near": "Si 0.34 1.76 1.12; Si 1.03 -1.83 -0.35; Si -2.00 0.81 0.64; Si -0.50 1.74 -1.74; Ti 2.46 0.20 0.55; Ti 1.42 0.08 -2.13; Ti -1.48 -0.57 -2.06; Ti -1.57 -0.75 2.66; Si -0.60 -2.81 1.39; Ti 1.45 -1.23 2.65; Ti 1.68 2.76 -0.82; Ti -3.10 -1.68 0.29"}, "moving_most_across_the_top": "the guest", "at_the_end": {"neighbours": {"Si": {"count": 4, "shortest_Å": 2.06, "mean_Å": 2.19}, "Ti": {"count": 4, "shortest_Å": 2.32, "mean_Å": 2.49}}, "charge_e": null, "moment_μB": 0.0}, "jump_Å": 2.44, "neighbours_left_behind": 5, "other_atoms_that_moved_over_1_Å": ["Si 1.4", "Ti 1.2", "Ti 1.2"], "band": [[0.0, 0.0], [0.1, 0.13], [0.1, 0.29], [0.1, 0.38], [0.3, 0.35], [1.2, 0.32], [1.7, 0.06], [1.8, 0.07], [2.2, 0.48], [2.4, 0.35], [2.4, 0.28]], "other_bands'_tops_eV": ["1.01", "1.01", "0.82 (unfinished)", "1.09 (unfinished)", "1.10 (unfinished)"], "moved_with_spin": false, "rise_in_the_cell's_pressure_from_start_to_top_GPa": 0.2}, "notes_on_the_results": {"doubts": ["The end lies under 0.05 eV below the top, on the band or in the single points, so the guest may fall straight back."]}}, {"cell": 3, "solution_energy_eV": {"r²SCAN": -0.57, "PBEsol": -0.54, "RPBE": -0.49}, "barrier_eV": {"r²SCAN": 1.5, "PBEsol": 1.47, "RPBE": 1.32}, "top_over_the_element_eV": {"r²SCAN": 0.94, "PBEsol": 0.93, "RPBE": 0.83}, "end_over_start_eV": {"r²SCAN": 1.2, "PBEsol": 1.16, "RPBE": 1.06}, "log10_of_the_hop's_rate_per_s": {"100 °C": {"r²SCAN": -7.4, "PBEsol": -7.0, "RPBE": -4.9, "spread": 2.5}, "400 °C": {"r²SCAN": 1.9, "PBEsol": 2.1, "RPBE": 3.3, "spread": 1.4}}, "in_r²SCAN": {"start's_distance_from_the_void_Å": 0.2, "at_the_start": {"neighbours": {"Si": {"count": 4, "shortest_Å": 2.16, "mean_Å": 2.24}, "Ti": {"count": 5, "shortest_Å": 2.42, "mean_Å": 2.52}}, "charge_e": null, "moment_μB": 0.0, "atoms_near": "Si -1.84 1.10 -0.26; Si 0.34 -1.36 -1.71; Si 1.52 0.29 1.67; Si 0.43 1.50 -1.71; Ti -1.07 0.10 2.17; Ti 0.92 -2.10 0.84; Ti 2.35 0.06 -0.75; Ti 0.50 2.40 0.75; Ti -2.22 -1.45 -0.50; Ti -1.70 0.28 -2.87"}, "host_atoms_displaced_over_1_Å_at_the_start": {}, "rise_in_the_cell's_pressure_on_insertion_GPa": 0.46, "estimated_change_at_a_relaxed_volume_eV": {"solution_energy": -0.01, "barrier": -0.05}, "at_the_top": {"neighbours": {"Si": {"count": 3, "shortest_Å": 2.21, "mean_Å": 2.29}, "Ti": {"count": 4, "shortest_Å": 2.33, "mean_Å": 2.42}}, "charge_e": null, "moment_μB": 0.0, "cell's_moment_μB": 0.4, "atoms_near": "Si -1.90 -0.31 1.09; Si 0.05 -1.75 -1.37; Ti 2.25 -0.59 0.05; Ti -1.86 0.17 -1.41; Ti -0.44 1.81 1.48; Si 0.87 0.47 -2.21; Ti 0.24 -1.67 2.03; Si -0.93 2.53 -1.05; Si 2.07 1.91 0.87; Si -0.83 0.22 3.33"}, "moving_most_across_the_top": "the guest", "at_the_end": {"neighbours": {"Si": {"count": 3, "shortest_Å": 2.11, "mean_Å": 2.27}, "Ti": {"count": 6, "shortest_Å": 2.34, "mean_Å": 2.59}}, "charge_e": null, "moment_μB": 0.0}, "jump_Å": 3.68, "neighbours_left_behind": 7, "other_atoms_that_moved_over_1_Å": [], "band": [[0.0, 0.0], [0.0, 0.18], [0.0, 0.16], [0.3, 0.48], [1.3, 1.38], [2.0, 1.57], [2.8, 1.16], [2.9, 1.08], [2.9, 1.27], [3.2, 1.23], [3.7, 1.22]], "band's_warnings": ["neb_end_point"], "other_bands'_tops_eV": ["1.57", "2.25", "2.27", "2.09 (unfinished)", "2.55 (unfinished)"], "moved_with_spin": false, "rise_in_the_cell's_pressure_from_start_to_top_GPa": 0.8}}, {"cell": 3, "solution_energy_eV": {"r²SCAN": -0.27, "PBEsol": -0.15, "RPBE": -0.22}, "barrier_eV": {"r²SCAN": 1.14, "PBEsol": 1.06, "RPBE": 1.03}, "top_over_the_element_eV": {"r²SCAN": 0.87, "PBEsol": 0.91, "RPBE": 0.81}, "end_over_start_eV": {"r²SCAN": 0.82, "PBEsol": 0.62, "RPBE": 0.67}, "log10_of_the_hop's_rate_per_s": {"100 °C": {"r²SCAN": -2.5, "PBEsol": -1.5, "RPBE": -1.1, "spread": 1.4}, "400 °C": {"r²SCAN": 4.6, "PBEsol": 5.2, "RPBE": 5.4, "spread": 0.8}}, "in_r²SCAN": {"start's_distance_from_the_void_Å": 2.8, "at_the_start": {"neighbours": {"Si": {"count": 3, "shortest_Å": 2.1, "mean_Å": 2.14}, "Ti": {"count": 5, "shortest_Å": 2.41, "mean_Å": 2.52}}, "charge_e": null, "moment_μB": 0.0, "atoms_near": "Si -0.94 0.94 -1.62; Si -1.29 -1.06 1.28; Si 2.15 -0.02 0.49; Ti 0.86 2.25 -0.02; Ti 0.92 -2.22 0.55; Ti 1.52 0.20 -1.96; Ti 0.18 0.86 2.44; Ti -2.19 1.36 0.66; Ti -1.39 -1.55 -2.30; Si -1.56 -3.05 -0.24"}, "host_atoms_displaced_over_1_Å_at_the_start": {}, "rise_in_the_cell's_pressure_on_insertion_GPa": 0.89, "estimated_change_at_a_relaxed_volume_eV": {"solution_energy": -0.03, "barrier": 0.0}, "at_the_top": {"neighbours": {"Si": {"count": 3, "shortest_Å": 2.03, "mean_Å": 2.12}, "Ti": {"count": 4, "shortest_Å": 2.39, "mean_Å": 2.59}}, "charge_e": null, "moment_μB": 0.0, "atoms_near": "Si 0.53 1.57 -1.18; Si 0.13 -0.17 2.04; Si -0.23 -2.25 0.18; Ti -0.08 -1.08 -2.13; Ti -2.35 -0.31 0.93; Ti -0.90 2.10 1.26; Ti 2.18 -1.40 1.04; Ti -1.96 2.15 -1.49; Ti 2.91 0.71 -1.41; Ti 2.10 2.56 0.69"}, "moving_most_across_the_top": "the guest", "at_the_end": {"neighbours": {"Si": {"count": 2, "shortest_Å": 2.37, "mean_Å": 2.39}, "Ti": {"count": 4, "shortest_Å": 2.38, "mean_Å": 2.54}}, "charge_e": null, "moment_μB": 0.0}, "jump_Å": 3.13, "neighbours_left_behind": 7, "other_atoms_that_moved_over_1_Å": ["Si 1.0"], "band": [[0.0, 0.0], [0.1, 0.08], [0.9, 0.92], [1.6, 1.1], [2.4, 0.94], [2.7, 0.99], [3.1, 0.85]], "other_bands'_tops_eV": ["1.10", "1.23", "1.40", "1.23 (unfinished)", "1.36 (unfinished)"], "moved_with_spin": false, "rise_in_the_cell's_pressure_from_start_to_top_GPa": -0.02}}], "run_times": ["a search for paths on the learned potential PET-MAD-S 1.6 (109 atoms): 2,678 s on 16 vCPUs (AMD EPYC).", "r²SCAN relaxations and elastic bands in our DFT code, for a guest in a void, 13 runs (109 atoms): 28 to 60 s each on one H100.", "searches for saddles and their ends with a learned potential, and not DFT, 6 runs (109 atoms): 82 to 176 s each on one shared H100.", "searches for lower electronic states, and single points in r²SCAN, PBEsol and RPBE, in our DFT code, 7 runs (108 to 109 atoms): 35 to 108 s each on one H100.", "a search for paths on the learned potential PET-MAD-S 1.6 (109 atoms): 776 s on 4 vCPUs (Intel Xeon).", "r²SCAN relaxation of an element's crystal in our DFT code (2 atoms): 7 s on 8 vCPUs (AMD EPYC).", "PBEsol relaxation of an element's crystal in our DFT code (2 atoms): 6 s on 8 vCPUs (AMD EPYC).", "RPBE relaxation of an element's crystal in our DFT code (2 atoms): 6 s on 8 vCPUs (AMD EPYC).", "searches for lower electronic states, and single points in r²SCAN, PBEsol and RPBE, in our DFT code, 2 runs (108 atoms): 31 to 33 s each on one H200."]}